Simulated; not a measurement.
{"material": "P4₂/ncm AuBr(001) on F-43m AlSb(110)", "family": "junctions of semiconductors and insulators", "design": {"substrate": "AlSb", "film": "AuBr", "fit": 1}, "method": "One abrupt interface between two stoichiometric slabs in vacuum, at 0 K, with the film strained to the substrate. Indices are on the axes of each space group's standard setting. Each crystal was relaxed beforehand in r²SCAN+rVV10 in VASP. The learned potential PET-MAD ranked its faces and endings, and with D3 chose the arrangement, and but for magnetic metals and some other magnets set the film's thinning and inner displacements and each slab's far face, which DFT holds as they are. r²SCAN+rVV10 in our DFT code (PAW, 480 eV, dipole correction) relaxed up to 6 Å on each side of the interface, and the same atoms of each slab alone, for up to three pairs of endings. The values are those of the pair with the highest work of separation less the cost of its two cuts, which is the potential's less what the bare slabs gain in DFT. Band edges are those of the unstrained bulk crystals in HSE06, plus any spin–orbit shift from r²SCAN in VASP, lined up by the atoms' potentials in each slab's middle, and followed to the interface along any field there.", "check_against_measurements": {"summary": "The valence offsets were compared with published measurements on 103 pairs, whatever face was measured, and the conduction offsets on 40, many of them derived from measured gaps. They were 0.91 and 0.93 eV off (root mean square). Half of the valence offsets were within 0.38 eV, but 19 missed by over 1 eV, and the worst by 3.9 eV. Sorted afterwards, those with a face that is said to be made neutral by a partly filled plane, or with a warning of a field, did no better than predicting no change, and those with a gap of over 6 eV were about 1.2 eV off. The work and the dipole are unchecked. About a fifth of the library was added after this comparison: most of its magnets, ordered alloys and semimetals, every crystal of over 24 atoms, and those with Pr, Nd or a noble gas.", "properties": {"valence offset": {"bar": "missed, with a mean error in a change of 0.92 eV, against a bar of 0.35 and 1.76 for predicting no change", "least_change_taken_as_resolved": "0.95 eV"}, "conduction offset": {"bar": "missed, with a mean error in a change of 0.70 eV, against a bar of 0.35 and 1.42 for predicting no change", "least_change_taken_as_resolved": "0.95 eV"}}}, "known_limit": "Our DFT code often warns that a k-mesh, which is shifted off Γ, lacks the crystal's symmetry. For 107 bulk crystals with that warning, the HSE06 gaps were within 0.1 eV of VASP's. Its effect on the slabs is untested.", "warnings": ["Nothing tests how far the two crystals would react in time, or whether this interface could be grown. Other faces, endings or oxygen contents can give very different values."], "caution": "Some of these results are doubtful; see the notes after them.", "substrate": {"formula": "AlSb", "space_group": "F-43m", "lattice_lengths_A": [6.165, 6.165, 6.165], "face": "(110)", "cells_in_the_ending": 1, "outer_planes_before_relaxing": "AlSb, AlSb at 2.2 Å", "on_the_relaxed_bare_face": "each element's outermost atom lies at a depth of 0.0 Å for Sb and 0.8 Å for Al", "hse06_gap_eV": 1.55, "r2scan_rvv10_gap_without_spin_orbit_coupling_eV": 1.45, "spin_orbit_coupling_included": true, "bare_ionisation_energy_eV": 5.07, "bare_electron_affinity_eV": 3.52}, "film": {"formula": "AuBr", "space_group": "P4_2/ncm", "lattice_lengths_A": [4.184, 4.184, 12.564], "face": "(001)", "cells_in_the_ending": 1, "outer_planes_before_relaxing": "Br, Au₂ at 2.0 Å", "on_the_relaxed_bare_face": "each element's outermost atom lies at a depth of 0.0 Å for Br and 2.0 Å for Au", "note": "The lattice lengths are the unstrained crystal's, and the bare levels the strained film's.", "hse06_gap_eV": 2.5, "r2scan_rvv10_gap_without_spin_orbit_coupling_eV": 1.82, "spin_orbit_coupling_included": true, "bare_ionisation_energy_eV": 5.78, "bare_electron_affinity_eV": 3.28}, "fit": "3 cells of AuBr(001) on 2 of AlSb(110), with [100] along [1-10], in 53.8 Å² and 80 atoms; the film is strained by +4.2% and −1.8% in the plane and −1.1% along its normal", "values": {"valence_offset_eV": -0.96, "conduction_offset_eV": -0.01, "work_of_separation_J_per_m2": 0.48, "shortest_distance_across_A": 2.45, "interface_dipole_eV": -0.25, "alignment": "between types I and II, as the two conduction edges are nearly level"}, "standard_errors": {}, "definitions": {"valence_offset_eV": "The film's valence edge less the substrate's.", "conduction_offset_eV": "The film's conduction edge less the substrate's.", "work_of_separation_J_per_m2": "The energy to part the interface into two relaxed slabs, with the film still strained.", "shortest_distance_across_A": "The shortest distance between an atom of the substrate and one of the film.", "interface_dipole_eV": "How far joining raises the film's levels against the substrate's, from where a common vacuum level puts them."}, "search": ["the learned potential PET-MAD, with D3's dispersion, relaxed 32 placings, and has a work of separation of 0.48 J/m² for this one", "AlSb ends, before relaxing and in one cell of its face, in AlSb, AlSb at 2.2 Å", "AuBr ends, before relaxing and in one cell of its face, in Br, Au₂ at 2.0 Å"], "other_endings": [], "bonding": "shortest distance across 2.45 Å (Br–Al, the film's atom first); contacts within 1.17 times their covalent radii and 0.7 Å of both atoms' shortest: Br–Al 3.7 per nm² at 2.45–2.56 Å, Au–Sb 1.9 per nm² at 2.59 Å", "structure": {"cell_A": [[4.359, 0.0, 0.0], [0.0, 12.33, 0.0], [0.0, 0.0, 56.0]], "symbols": "Al Sb Al Sb Al Sb Al Sb Al Sb Al Sb Al Sb Al Sb Al Sb Al Sb Al Sb Al Sb Al Sb Al Sb Al Sb Al Sb Al Sb Al Sb Al Sb Al Sb Al Sb Al Sb Br Au Au Br Br Au Au Br Br Au Au Br Br Au Au Br Br Au Au Br Br Au Au Br Br Au Au Br Br Au Au Br Br Au Au Br", "substrate_atoms": 44, "positions_from_the_learned_potential_A": [[4.35, 0.49, 8.24], [2.18, 1.73, 7.43], [2.18, 3.06, 9.76], [0.0, 4.61, 9.89], [4.36, 0.02, 12.05], [2.18, 1.57, 12.01], [2.18, 3.08, 14.21], [0.0, 4.62, 14.21], [0.0, 0.0, 16.39], [2.18, 1.54, 16.39], [2.18, 3.08, 18.57], [0.0, 4.62, 18.57], [0.0, 0.0, 20.75], [2.18, 1.54, 20.75], [2.18, 3.08, 22.93], [0.0, 4.62, 22.93], [4.35, 0.0, 25.11], [2.17, 1.56, 25.15], [2.17, 3.16, 27.32], [4.35, 4.68, 27.25], [0.02, 0.07, 29.24], [2.19, 1.56, 29.48], [4.35, 6.65, 8.24], [2.18, 7.9, 7.43], [2.18, 9.22, 9.76], [0.0, 10.77, 9.89], [4.36, 6.19, 12.05], [2.18, 7.74, 12.01], [2.18, 9.25, 14.21], [0.0, 10.79, 14.21], [0.0, 6.17, 16.39], [2.18, 7.71, 16.39], [2.18, 9.25, 18.57], [0.0, 10.79, 18.57], [0.0, 6.17, 20.75], [2.18, 7.71, 20.75], [2.18, 9.25, 22.93], [0.0, 10.79, 22.93], [4.35, 6.19, 25.08], [2.17, 7.72, 25.1], [2.15, 9.16, 27.37], [4.34, 10.71, 27.21], [4.35, 6.41, 29.28], [2.16, 7.87, 29.67], [2.1, 1.56, 48.57], [3.18, 2.59, 46.6], [1.01, 0.54, 46.6], [4.27, 3.63, 44.63], [2.09, 1.57, 42.36], [1.0, 2.6, 40.4], [3.18, 0.54, 40.39], [4.27, 3.62, 38.43], [2.14, 1.46, 34.56], [2.16, 2.14, 32.01], [1.09, 12.13, 33.06], [4.23, 4.53, 30.97], [2.1, 9.78, 48.57], [3.18, 10.81, 46.6], [1.01, 8.76, 46.6], [4.27, 11.85, 44.63], [2.09, 9.79, 42.36], [1.0, 10.82, 40.4], [3.18, 8.76, 40.39], [4.27, 11.84, 38.43], [2.22, 9.89, 36.44], [3.53, 10.99, 34.57], [1.07, 8.92, 34.54], [0.03, 10.91, 31.18], [2.1, 5.67, 48.57], [3.18, 6.7, 46.6], [1.01, 4.65, 46.6], [4.27, 7.74, 44.63], [2.09, 5.68, 42.36], [1.0, 6.71, 40.4], [3.18, 4.65, 40.39], [4.27, 7.73, 38.43], [1.59, 4.92, 35.56], [2.86, 6.52, 34.2], [0.75, 4.68, 33.25], [4.13, 7.97, 32.71]], "relaxed_positions_A": [[4.35, 0.49, 8.24], [2.18, 1.73, 7.43], [2.18, 3.06, 9.76], [0.0, 4.61, 9.89], [4.36, 0.02, 12.05], [2.18, 1.57, 12.01], [2.18, 3.08, 14.21], [0.0, 4.62, 14.21], [0.0, 0.0, 16.39], [2.18, 1.54, 16.39], [2.18, 3.08, 18.57], [0.0, 4.62, 18.57], [0.0, 0.0, 20.75], [2.18, 1.54, 20.75], [2.18, 3.08, 22.93], [0.0, 4.62, 22.93], [4.36, 0.01, 25.11], [2.18, 1.56, 25.15], [2.17, 3.17, 27.32], [4.35, 4.68, 27.27], [-0.02, 0.03, 29.26], [2.16, 1.53, 29.47], [4.35, 6.65, 8.24], [2.18, 7.9, 7.43], [2.18, 9.22, 9.76], [0.0, 10.77, 9.89], [4.36, 6.19, 12.05], [2.18, 7.74, 12.01], [2.18, 9.25, 14.21], [0.0, 10.79, 14.21], [0.0, 6.17, 16.39], [2.18, 7.71, 16.39], [2.18, 9.25, 18.57], [0.0, 10.79, 18.57], [0.0, 6.17, 20.75], [2.18, 7.71, 20.75], [2.18, 9.25, 22.93], [0.0, 10.79, 22.93], [4.35, 6.19, 25.07], [2.17, 7.72, 25.11], [2.17, 9.16, 27.36], [4.35, 10.71, 27.22], [4.37, 6.44, 29.29], [2.19, 7.88, 29.68], [2.19, 1.53, 48.52], [3.27, 2.55, 46.55], [1.1, 0.5, 46.55], [4.36, 3.59, 44.59], [2.18, 1.53, 42.31], [1.09, 2.56, 40.35], [3.27, 0.51, 40.35], [4.36, 3.58, 38.38], [2.1, 1.41, 34.55], [2.21, 2.16, 31.98], [0.93, 12.26, 32.97], [4.23, 4.51, 30.97], [2.19, 9.75, 48.52], [3.27, 10.77, 46.55], [1.1, 8.72, 46.55], [4.36, 11.81, 44.59], [2.18, 9.75, 42.31], [1.09, 10.78, 40.35], [3.27, 8.73, 40.35], [4.36, 11.8, 38.38], [2.31, 9.86, 36.4], [3.67, 10.99, 34.63], [1.13, 8.87, 34.52], [-0.17, 10.91, 31.23], [2.19, 5.64, 48.52], [3.27, 6.66, 46.55], [1.1, 4.61, 46.55], [4.36, 7.7, 44.59], [2.18, 5.64, 42.31], [1.09, 6.67, 40.35], [3.27, 4.62, 40.35], [4.36, 7.69, 38.38], [1.61, 4.91, 35.56], [2.88, 6.48, 34.18], [0.78, 4.62, 33.24], [4.14, 7.94, 32.71]], "largest_force_eV_per_A": 0.029}, "notes_on_the_results": {"warnings": ["The joined cell has rearranged, moving an atom of Au in AuBr by 2.4 Å, and another search could end elsewhere.", "The crystals have begun to react or mix, and the values include that. These atoms have lost at least half of their shortest bonds to their own crystal, and are bonded to the other: 1 Au of AuBr (from Br to Sb) and 2 Br of AuBr (from Au to Al).", "The calculated cell of AuBr differs in shape from its measured one by over 5%, so the fit and the strains may not be the real crystal's.", "In the joined cell, through much of the slab of AuBr, some distances between neighbours have changed by about 0.5 Å beyond any strain, so it may no longer have the structure that is named."]}, "run_times": ["structure search with the learned potential PET-MAD and D3 (80 atoms): 175 s on 16 vCPUs (AMD EPYC).", "r²SCAN+rVV10 potentials and edges of a bulk crystal in our DFT code, 2 runs (2 to 8 atoms): 5 to 8 s each on 16 vCPUs (AMD EPYC).", "HSE06 band edges of a bulk crystal in our DFT code, 2 runs (2 to 8 atoms): 9 to 15 s each on 16 vCPUs (AMD EPYC).", "r²SCAN+rVV10 relaxation of a slab in our DFT code, 3 runs (36 to 80 atoms): 29 to 174 s each on 16 vCPUs (AMD EPYC, Intel Xeon).", "r²SCAN+rVV10 single point of a slab in our DFT code, 3 runs (36 to 80 atoms): 20 to 74 s each on 16 vCPUs (AMD EPYC)."]}